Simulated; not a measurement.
{"reaction": "[Sn(C₂H₃O₂)(OH)₃(H₂O)₂] ⇌ [Sn(C₂H₃O₂)(OH)₄(H₂O)]⁻ + H⁺", "what": "Loss of a proton from Sn(IV) with 1 × acetate, at a net charge of 0", "ligand": {"name": "acetate", "as_a_neutral_molecule": "C₂H₄O₂", "SMILES_without_its_movable_protons,_and_with_its_donors_numbered": "[O-:1]C(C)=[O:2]"}, "about": "An equilibrium in water at 25 °C and infinite dilution, of the sort that decides what wet etches, cleans and polishes dissolve and keep in solution. A complex here has one central atom, and is given in its lowest form found, with whatever number of bound waters that has. Ions and ligands are crossed to fill series, so many of these species would really precipitate, polymerise or react further, or form too slowly to be seen, and none of that is considered.", "series": ["Loss of a proton from M(IV) with 1 × acetate, at a net charge of 0", "Loss of a proton from Sn(IV) with 1 × L, at a net charge of 0", "Loss of a proton from Sn(IV) with n × acetate, at a net charge of 0", "Loss of a proton from Sn(IV) with 1 × acetate, at a net charge of q"], "method": {"solvent": "There are two models of the water, both inside a continuum. The fuller one gives each solute 12 explicit outer waters, beyond any that are bound to its centre. The other has no outer waters. The continuum has no hydrogen bonds, and hydrates small or highly charged ions too weakly, so without outer waters a reaction that neutralises charge is often too favourable by many powers of ten.", "structures": "The learned potential OrbMol-v2, with a cheap continuum and corrections from DFT, searched the number of bound waters, the donors, the protons' places, the shape and the conformation. The lowest forms were then relaxed in B3LYP-D4 by PySCF, in C-PCM water with SMD's radii, with def2-SVP on H to F, def2-TZVP on heavier atoms (less the main groups' f functions), and diffuse functions on N, chalcogens and halogens. They were ranked by their free energy in ωB97M-V, the main method, less 8 kJ/mol for each bound water, which is our estimate of its gain from outer waters. The lowest was given outer waters, as were any close second and any likely form with one or two more bound waters, which may last only among outer ones. The lowest of those was then taken, by that method and the potential's vibrations, or by DFT's own where those were in doubt. It's used in every method. The model with no outer waters uses the form from which that cluster was begun, which needn't be its own lowest. Except under its clusters, a species is described below as it is with no outer waters.", "outer_waters": "The learned potential searched about 250 arrangements of the outer waters on that form, and B3LYP-D4 relaxed the whole of the likeliest cluster in which the solute keeps its protons and ligands. Its vibrations are from one-sided differences of DFT's forces, less the potential's estimate of their anharmonic error. A solute X has the chemical potential of X(H₂O)₁₂, less that of (H₂O)₁₂ at a twelfth of the liquid's concentration. One minimum so stands for the liquid's many arrangements. Bound waters may come off as it relaxes, which leaves more than 12 outer ones, and those further ones are subtracted at water's own chemical potential. The solute's conformation isn't searched again among the waters, so it may keep an inner hydrogen bond that they would really open. A free ligand, or an ion with only water's ligands, usually has the mean of two or three independent searches. Any CCSD(T) value with outer waters is ωB97M-V's, plus what CCSD(T) changes in the reaction without them, in which each proton is for this counted as H₃O⁺ less H₂O. There is none if a species has another form among the waters.", "free_energies": "All methods share the terms for nuclear motion: a rigid rotor with B3LYP-D4's unscaled harmonic vibrations, from differences of its forces, with Grimme's free-rotor entropy for modes under about 100 cm⁻¹. Small imaginary wavenumbers, which waters' nearly free turns often give, count as real. The terms include the spin's multiplicity and the symmetry number, which for a complex and its clusters is that of its donors on the nearest ideal polyhedron, halved if it's chiral and its ligand isn't. A linear complex has the whole molecule's, if that is larger. Other forms, conformers and orbital degeneracy aren't counted. Solutes are at 1 mol/L, and water is the pure liquid.", "energies": "Final energies are single points by PySCF, in the def2-TZVPD basis with density fitting, in SMD's continuum of water at 25 °C, with SMD18's radii for Br and I and at least 2 Å for each metal. Elements past Kr have def2's scalar-relativistic core potentials, and there is no other relativity, no spin–orbit coupling and no counterpoise correction. The second continuum is C-PCM, with 1.2 times the van der Waals radii (1.32 Å for H, and at least 2.4 Å for metals) and no surface tensions. The values in a vacuum are on the same structures. There most ions with two or more negative charges don't bind their last electrons, which only the basis holds in. CCSD(T) is a composite estimate of its basis limit in a vacuum, with ωB97M-V's solvation energy added: Hartree–Fock in quadruple zeta, MP2's correlation extrapolated from triple and quadruple zeta (both by PySCF), and Psi4's DLPNO-CCSD(T) less its local MP2 in triple zeta, with its normal cut-offs, but for a tight one on pairs and looser ones on triples. The bases are jun-cc-pV(n+d)Z for H, B to F and Al to Cl, cc-pwCVnZ for the d block, and aug-cc-pwCVnZ less its highest diffuse shell for the heavier p block, with core potentials from Cu on. The d block's outer cores and the heavier p block's d shells are correlated, and other cores are frozen. On 14 small reactions of ours, the local approximation was 0.014 eV (0.6% of their mean size) from canonical CCSD(T) on average, and at most 0.04 eV (3%), and bound every complex a little too weakly.", "water": "With outer waters, a water molecule's chemical potential is the step from (H₂O)₁₂ to (H₂O)₁₃, by the means of about 16 searches of each. Without them, it's that of one molecule in the continuum, at 55.34 mol/L.", "protons": "With outer waters, the proton's chemical potential is calculated, as the step from (H₂O)₁₂ to H⁺(H₂O)₁₂. Without them it isn't calculated: its hydration free energy is −1112.5 kJ/mol, which Tissandier and colleagues derived from measurements (as given by Kelly, Cramer and Truhlar, J. Phys. Chem. B 111, 408).", "properties": "Charges, spins and Wiberg's bond orders are of ωB97M-V's orbitals in SMD, in intrinsic atomic orbitals that are built on the free atoms' Hartree–Fock orbitals. The frontier levels are that calculation's too, where the lowest empty one is often a diffuse state, and the dipole is about the centre of mass.", "tests": "Of 464 species that were searched again with twice the starts, 13 came out over 14 kJ/mol lower with outer waters, which is 2.5 powers of ten in a constant, and 13 as much higher. The largest fall was 25 kJ/mol. Of 925 searches of outer waters on ions that had several, 1 ended over 25 kJ/mol above their middle one, or the lower of two. Such a stray is left out, but wouldn't be noticed in a complex with a ligand, which nearly always has only one. In 189 reactions with no outer waters, ωB97M-V/def2-QZVPPD was 2.9 kJ/mol from the main method on average (4.2% of their free energies' mean size). In 189 reactions with no outer waters, ωB97M-V by Psi4 was 0.9 kJ/mol from the main method on average (1.3% of their free energies' mean size).", "runs": "The runs below include those on rival forms, whose warnings needn't apply to the forms that are used."}, "results": [{"model": "with 12 outer waters", "equation": "[Sn(C₂H₃O₂)(OH)₃(H₂O)₂] ⇌ [Sn(C₂H₃O₂)(OH)₄(H₂O)]⁻ + H⁺", "known_error": "Against 183 pKa values of complexes and oxoacids that were measured, or follow from measured constants, ωB97M-V's values with 12 outer waters were 1.6 powers of ten off on average (26% of their mean size), with a mean error of −0.3. The other methods' average misses were: PBE0-D3(BJ) 2.2, r²SCAN-D4 2.6, CCSD(T) 2.1 (on 81). Between like-charged cases that differ only in the ion or the ligand, the 1548 changes were off by 55% of their measured mean size, and 90% of the 1221 of a power of ten or more had the right sign. Within one oxidation state, the 563 changes were off by 80% of their measured mean size, and 85% of the 362 of a power of ten or more had the right sign. The check of ωB97M-V, whose marks were 2 powers of ten, 50% and 85%, was missed. For the 50 with this case's charges, the mean error was −1.0, with a standard deviation of 2.2. For the 2 with this ion, the mean error was −1.9. Too few have this ligand to give an error for those.", "scatter": "Independent searches of one solute's outer waters scatter by about 6 kJ/mol, which here is a standard deviation of about 1.4 in the value.", "pKa": {"ωB97M-V": 4.7, "PBE0-D3(BJ)": 3.9, "r²SCAN-D4": 3.4, "CCSD(T)": 5.0}, "agreement": "The 4 methods agree in sign, and span 1.6, or 34% of ωB97M-V's value. They share the structures and the model of the water, whose errors aren't in that spread."}, {"model": "with no outer waters", "equation": "[Sn(C₂H₃O₂)(OH)₃(H₂O)₂] ⇌ [Sn(C₂H₃O₂)(OH)₄(H₂O)]⁻ + H⁺", "known_error": "Against 184 pKa values of complexes and oxoacids that were measured, or follow from measured constants, ωB97M-V's values with no outer waters were 3.7 powers of ten off on average (61% of their mean size), with a mean error of −1.6. The other methods' average misses were: PBE0-D3(BJ) 3.7, r²SCAN-D4 3.6, LC-ωPBE-D3(BJ) 3.8, CCSD(T) 4.3 (on 98). Between like-charged cases that differ only in the ion or the ligand, the 1583 changes were off by 91% of their measured mean size, and 87% of the 1256 of a power of ten or more had the right sign. Within one oxidation state, the 564 changes were off by 118% of their measured mean size, and 85% of the 363 of a power of ten or more had the right sign. The check of ωB97M-V, whose marks were 2 powers of ten, 50% and 85%, was missed. For the 51 with this case's charges, the mean error was −1.4, with a standard deviation of 3.9. For the 2 with this ion, the mean error was −1.9. Too few have this ligand to give an error for those.", "pKa": {"ωB97M-V": 2.1, "PBE0-D3(BJ)": 4.9, "r²SCAN-D4": 3.6, "LC-ωPBE-D3(BJ)": 4.9, "CCSD(T)": 4.1}, "agreement": "The 5 methods agree in sign, and span 2.8, or 133% of ωB97M-V's value. They share the structures and the model of the water, whose errors aren't in that spread.", "in_another_continuum": {"ωB97M-V in C-PCM": 2.0}}], "free_energy's_parts_kJ_per_mol": {"ωB97M-V energy in a vacuum": 1333.7, "ωB97M-V SMD solvation": -160.0, "the protons' cited hydration": -1112.5, "B3LYP-D4 nuclear motion, with spin and symmetry": -49.1, "total with no outer waters": 12.1, "ωB97M-V change to the model with outer waters": 14.5, "total with 12 outer waters": 26.6}, "species": [{"species": "[Sn(C₂H₃O₂)(OH)₃(H₂O)₂]", "spin": "singlet", "coordination_number": 6, "shape": "distorted octahedral", "opposite_each_other": ["H₂O and OH", "H₂O and OH", "OH and carboxyl O of C₂H₃O₂"], "bonds_to_the_centre": [{"donor": "carboxyl O of C₂H₃O₂", "B3LYP-D4_lengths_Å": [2.112], "ωB97M-V_bond_orders": [0.43]}, {"donor": "OH", "B3LYP-D4_lengths_Å": [2.019, 2.021, 2.021], "ωB97M-V_bond_orders": [0.62, 0.61, 0.61]}, {"donor": "H₂O", "B3LYP-D4_lengths_Å": [2.204, 2.279], "ωB97M-V_bond_orders": [0.33, 0.28]}], "ωB97M-V_charges_e": {"Sn": 1.96, "C₂H₃O₂": -0.55, "H₂O, on average": 0.14, "OH, on average": -0.57}, "most_positive_proton": {"on": "O", "ωB97M-V_charge_e": 0.443, "B3LYP-D4_bond_length_Å": 0.974}, "ωB97M-V_levels_eV": {"highest filled": -10.749, "lowest empty": 0.254}, "ωB97M-V_dipole_D": 6.07, "ωB97M-V_SMD_solvation_energy_kJ_per_mol": -141.6, "CCSD_T1_diagnostic": 0.0147, "B3LYP-D4_zero_point_energy_kJ_per_mol": 365.3, "symmetry_number": 1, "searched": {"relaxations by the learned potential": 176, "constitutions ranked by DFT": 11, "forms that DFT began to relax": 9}, "other_forms": [{"form": "[Sn(C₂H₃O₂)(OH)₃(H₂O)]", "spin": "singlet", "shape": "octahedral", "donors": {"carboxyl O of C₂H₃O₂": 2, "OH": 3, "H₂O": 1}, "free_energy_above_it_with_no_outer_waters_kJ_per_mol": {"ωB97M-V": -12.5, "PBE0-D3(BJ)": -9.8, "r²SCAN-D4": -7.7, "LC-ωPBE-D3(BJ)": -12.9}}, {"form": "[Sn(C₂H₄O₂)(OH)₄]", "spin": "singlet", "shape": "trigonal bipyramidal", "donors": {"carboxyl O of C₂H₄O₂": 1, "OH": 4}, "the_ligands'_movable_protons_are_on": {"carboxyl O": 1}, "free_energy_above_it_with_no_outer_waters_kJ_per_mol": {"ωB97M-V": 14.1, "PBE0-D3(BJ)": 9.0, "r²SCAN-D4": 17.5, "LC-ωPBE-D3(BJ)": 9.5}}], "B3LYP-D4_harmonic_wavenumbers_cm⁻¹": "41 52 63 82 110 122 144 149 164 168 176 184 189 196 209 213 216 277 315 358 462 513 534 545 549 556 616 660 672 758 841 854 881 945 1027 1047 1086 1336 1405 1412 1424 1563 1584 1625 2782 3049 3131 3172 3717 3758 3781 3784 3788 3793", "B3LYP-D4_atoms_Å": "Sn 0.000 0.000 0.000; O -1.853 -0.743 0.690; C -2.681 -0.315 1.590; C -3.927 -1.145 1.749; O -2.490 0.704 2.283; H -3.648 -2.194 1.931; H -4.495 -1.116 0.806; H -4.549 -0.769 2.570; O -0.261 1.623 1.469; O 1.868 0.749 -0.184; O -0.994 1.050 -1.412; O 0.198 -1.806 -0.881; O 0.665 -0.955 1.960; H -0.321 2.502 1.055; H -1.166 1.426 1.898; H 2.387 0.223 -0.813; H -0.374 1.591 -1.926; H 1.065 -1.884 -1.310; H 0.635 -1.928 1.936; H 1.577 -0.724 2.210", "forms_compared_with_outer_waters": {"about": "Each is from its own search, and as DFT left it. Their free energies are by ωB97M-V and the learned potential's vibrations, and are unsure by about 10 kJ/mol. ", "forms": [{"form": "[Sn(C₂H₃O₂)(OH)₃(H₂O)₂]", "spin": "singlet", "shape": "octahedral", "donors": {"carboxyl O of C₂H₃O₂": 1, "H₂O": 2, "OH": 3}, "free_energy_kJ_per_mol": 0}, {"form": "[Sn(C₂H₃O₂)(OH)₃(H₂O)]", "spin": "singlet", "shape": "octahedral", "donors": {"carboxyl O of C₂H₃O₂": 2, "OH": 3, "H₂O": 1}, "free_energy_kJ_per_mol": 10}]}, "its_clusters_with_outer_waters": [{"hydrogen_bonds_given_to_the_outer_waters": 5, "hydrogen_bonds_taken_from_them": 7, "ωB97M-V_charge_on_them_e": -0.1, "B3LYP-D4_bonds_to_the_centre_Å": {"carboxyl O of C₂H₃O₂": [2.125], "OH": [2.038, 2.038, 2.052], "H₂O": [2.151, 2.169]}, "ωB97M-V_chemical_potential_less_that_with_no_outer_waters_kJ_per_mol": -32.0}], "the_first_cluster's_B3LYP-D4_atoms_Å": "Sn 0.000 0.000 0.000; O -1.986 -0.633 0.418; C -3.050 0.072 0.604; C -4.334 -0.706 0.710; O -3.039 1.317 0.724; H -4.412 -1.093 1.740; H -4.321 -1.566 0.027; H -5.199 -0.062 0.511; O -0.505 1.893 0.888; O 1.918 0.658 -0.202; O -0.616 0.632 -1.852; O 0.316 -1.940 -0.537; O 0.288 -0.529 2.084; H -0.117 2.732 0.470; H -1.506 1.928 0.859; H 2.458 -0.027 -0.646; H -0.520 1.593 -1.945; H 1.168 -1.992 -1.023; H 0.568 -1.479 2.198; H 0.881 0.072 2.644; O 2.164 2.816 -1.922; H 1.922 2.603 -2.852; H 2.080 1.974 -1.414; O 0.885 -3.123 1.839; H 0.652 -2.895 0.902; H 0.178 -3.711 2.146; O 1.034 -0.386 -3.758; H 0.572 -1.145 -4.190; H 0.398 -0.052 -3.072; O 1.537 2.165 -4.566; H 2.324 2.225 -5.129; H 1.386 1.197 -4.433; O 2.743 2.580 1.503; H 2.527 1.865 0.850; H 2.150 3.308 1.249; O -5.319 2.797 1.246; H -5.216 3.603 0.719; H -4.518 2.262 1.041; O 1.703 1.123 3.529; H 2.127 1.723 2.857; H 2.439 0.710 4.006; O 2.726 -1.477 -1.929; H 2.223 -1.113 -2.702; H 3.421 -2.043 -2.294; O 0.634 4.011 -0.097; H 1.144 3.692 -0.892; H 0.061 4.730 -0.403; O -2.973 -0.398 -2.665; H -3.062 -0.215 -3.612; H -2.139 0.064 -2.389; O -1.609 -2.821 -2.302; H -0.923 -2.529 -1.651; H -2.182 -2.029 -2.417; O -0.342 -2.580 -4.705; H -0.795 -2.758 -3.839; H 0.229 -3.348 -4.857"}, {"species": "[Sn(C₂H₃O₂)(OH)₄(H₂O)]⁻", "spin": "singlet", "coordination_number": 6, "shape": "octahedral", "opposite_each_other": ["H₂O and OH", "OH and OH", "OH and carboxyl O of C₂H₃O₂"], "bonds_to_the_centre": [{"donor": "carboxyl O of C₂H₃O₂", "B3LYP-D4_lengths_Å": [2.176], "ωB97M-V_bond_orders": [0.37]}, {"donor": "OH", "B3LYP-D4_lengths_Å": [2.043, 2.046, 2.046, 2.048], "ωB97M-V_bond_orders": [0.57, 0.57, 0.57, 0.56]}, {"donor": "H₂O", "B3LYP-D4_lengths_Å": [2.277], "ωB97M-V_bond_orders": [0.28]}], "ωB97M-V_charges_e": {"Sn": 1.93, "C₂H₃O₂": -0.6, "OH, on average": -0.6, "H₂O": 0.07}, "most_positive_proton": {"on": "O", "ωB97M-V_charge_e": 0.424, "B3LYP-D4_bond_length_Å": 0.972}, "ωB97M-V_levels_eV": {"highest filled": -10.424, "lowest empty": 0.467}, "ωB97M-V_dipole_D": 1.07, "ωB97M-V_SMD_solvation_energy_kJ_per_mol": -301.6, "CCSD_T1_diagnostic": 0.0152, "B3LYP-D4_zero_point_energy_kJ_per_mol": 332.8, "symmetry_number": 1, "searched": {"relaxations by the learned potential": 176, "constitutions ranked by DFT": 9, "forms that DFT began to relax": 9}, "other_forms": [{"form": "[Sn(C₂H₃O₂)(OH)₄]⁻", "spin": "singlet", "shape": "octahedral", "donors": {"carboxyl O of C₂H₃O₂": 2, "OH": 4}, "free_energy_above_it_with_no_outer_waters_kJ_per_mol": {"ωB97M-V": -11.2, "PBE0-D3(BJ)": -8.8, "r²SCAN-D4": -7.0, "LC-ωPBE-D3(BJ)": -12.1}}], "B3LYP-D4_harmonic_wavenumbers_cm⁻¹": "38 41 68 108 128 144 155 164 174 183 191 194 201 204 218 231 238 277 308 468 475 506 523 534 537 618 667 699 811 825 841 858 936 1025 1046 1063 1340 1406 1424 1432 1564 1608 2886 3047 3129 3167 3775 3790 3792 3792 3794", "B3LYP-D4_atoms_Å": "Sn 0.000 0.000 0.000; O -0.508 -0.340 2.088; C -1.562 -0.048 2.767; C -1.501 -0.385 4.236; O -2.587 0.481 2.279; H -2.444 -0.141 4.740; H -1.278 -1.457 4.355; H -0.674 0.174 4.701; O 0.284 0.194 -2.019; O 0.181 1.994 0.421; O -2.160 0.675 -0.250; O 1.895 -0.510 0.579; O -0.721 -1.896 -0.245; H 0.562 1.099 -2.229; H -0.629 -2.159 -1.174; H 2.482 -0.512 -0.193; H 1.054 2.148 0.813; H -2.495 0.650 0.708; H -2.684 0.016 -0.737", "forms_compared_with_outer_waters": {"about": "Each is from its own search, and as DFT left it. Their free energies are by ωB97M-V and the learned potential's vibrations, and are unsure by about 10 kJ/mol. ", "forms": [{"form": "[Sn(C₂H₃O₂)(OH)₄(H₂O)]⁻", "spin": "singlet", "shape": "octahedral", "donors": {"carboxyl O of C₂H₃O₂": 1, "OH": 4, "H₂O": 1}, "free_energy_kJ_per_mol": 0}, {"form": "[Sn(C₂H₃O₂)(OH)₄]⁻", "spin": "singlet", "shape": "octahedral", "donors": {"carboxyl O of C₂H₃O₂": 2, "OH": 4}, "free_energy_kJ_per_mol": 18}]}, "its_clusters_with_outer_waters": [{"hydrogen_bonds_given_to_the_outer_waters": 5, "hydrogen_bonds_taken_from_them": 8, "ωB97M-V_charge_on_them_e": -0.36, "B3LYP-D4_bonds_to_the_centre_Å": {"carboxyl O of C₂H₃O₂": [2.155], "OH": [2.044, 2.049, 2.056, 2.061], "H₂O": [2.224]}, "ωB97M-V_chemical_potential_less_that_with_no_outer_waters_kJ_per_mol": -24.6}], "the_first_cluster's_B3LYP-D4_atoms_Å": "Sn 0.000 0.000 0.000; O -0.021 -0.319 2.131; C -0.873 0.009 3.041; C -0.439 -0.277 4.456; O -1.987 0.525 2.804; H -1.206 0.028 5.178; H -0.234 -1.354 4.560; H 0.503 0.256 4.660; O -0.188 0.319 -2.028; O 0.324 2.001 0.339; O -2.148 0.530 0.223; O 1.989 -0.490 0.073; O -0.657 -1.928 -0.168; H 0.167 1.194 -2.272; H -0.185 -2.455 -0.851; H 2.514 0.140 -0.477; H 0.905 2.138 1.125; H -2.276 0.575 1.223; H -2.728 -0.202 -0.124; O -2.496 -0.329 -3.267; H -3.015 0.477 -3.408; H -1.658 -0.025 -2.825; O 3.024 -2.724 -1.024; H 2.622 -1.947 -0.551; H 2.245 -3.191 -1.394; O 3.517 1.168 -1.578; H 3.587 0.472 -2.267; H 2.818 1.791 -1.876; O 1.916 2.362 2.604; H 2.568 3.069 2.490; H 2.444 1.524 2.605; O 0.580 -3.469 -2.158; H 0.121 -4.232 -2.537; H 0.650 -2.790 -2.883; O 3.620 -1.136 -3.163; H 3.525 -1.786 -2.417; H 4.373 -1.439 -3.692; O -3.254 -1.648 -0.934; H -2.342 -1.947 -0.691; H -3.127 -1.256 -1.830; O 0.908 -1.383 -3.829; H 1.879 -1.273 -3.734; H 0.523 -0.739 -3.178; O -1.292 -3.334 2.051; H -1.046 -2.825 1.235; H -1.840 -4.063 1.728; O 3.159 -0.077 2.450; H 2.738 -0.286 1.568; H 4.110 -0.035 2.271; O 1.317 2.826 -1.994; H 0.973 2.685 -1.068; H 1.240 3.774 -2.176; O -1.718 3.739 0.677; H -0.993 3.070 0.554; H -2.528 3.208 0.699"}], "run_times": ["a search by a learned potential (OrbMol-v2, with a cheap continuum), with single points and forces by B3LYP-D4 in C-PCM water in PySCF, 2 runs (19 to 20 atoms): 307 to 344 s each on 8 vCPUs (AMD EPYC).", "relaxation of the likeliest forms by B3LYP-D4 in C-PCM water, in PySCF, 2 runs (19 to 20 atoms): 426 to 479 s each on 8 vCPUs (AMD EPYC).", "a search by a learned potential (OrbMol-v2, with a cheap continuum), with single points by B3LYP-D4 in C-PCM water in PySCF (3 atoms): 18 s on 8 vCPUs (AMD EPYC).", "relaxation of the likeliest forms by B3LYP-D4 in C-PCM water, in PySCF (3 atoms): 17 s on 4 vCPUs (AMD EPYC).", "vibrations by B3LYP-D4 in C-PCM water, in PySCF (3 atoms): 5 s on 4 vCPUs (AMD EPYC).", "def2-TZVPD single points in PySCF, in four functionals in SMD water, and in ωB97M-V also in C-PCM and a vacuum, 9 runs (3 to 20 atoms): 11 to 633 s each on 4 vCPUs (AMD EPYC).", "vibrations by B3LYP-D4 in C-PCM water, in PySCF, 5 runs (16 to 20 atoms): 186 to 429 s each on 16 vCPUs (AMD EPYC, Intel Xeon).", "a search of outer waters by a learned potential (OrbMol-v2, with a cheap continuum), 4 runs (52 to 56 atoms): 644 to 1,216 s each on 32 vCPUs (AMD EPYC, Intel Xeon).", "relaxation with outer waters by B3LYP-D4 in C-PCM water, in PySCF, 4 runs (52 to 56 atoms): 508 to 1,139 s each on 16 vCPUs (AMD EPYC).", "def2-TZVPD single points in PySCF, in three functionals in SMD water, 2 runs (52 to 53 atoms): 1,250 to 1,581 s each on 16 vCPUs (AMD EPYC, Intel Xeon).", "def2-TZVPD single points in PySCF, in three functionals in SMD water, 2 runs (55 to 56 atoms): 799 to 861 s each on 32 vCPUs (AMD EPYC).", "vibrations with outer waters by B3LYP-D4 in C-PCM water, in PySCF, 4 runs (55 to 56 atoms): 2,120 to 2,860 s each on 32 vCPUs (AMD EPYC, Intel Xeon)."]}